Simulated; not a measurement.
{"formula": "RbAgCeBr5", "space_group": "C2/c", "property": "electric field gradients and quadrupole couplings", "method": {"name": "r²SCAN+U (U = 1 eV on Ce)", "program": "dft", "known_error": "In our tests on 74 crystals, none a known magnet or with a U, 83 quadrupole couplings lay typically 10% from the measured ones, but small ones can be far off, and in four salts with nearly degenerate d orbitals Fe's Mössbauer splittings were mostly 1.6 to 3 times too large."}, "notes": ["The gradients are for atoms at rest. Vzz is the tensor's principal value of largest size. A coupling is the size of eQVzz/h, for the isotope's tabulated quadrupole moment Q (Stone, IAEA, INDC(NDS)-0833, 2021). A site's number counts its element's sites in the structure's order.", "Spin–orbit coupling is left out, which can move the gradients at and beside Ce. In our tests it moved some heavy elements' by next to nothing, and Bi's in Bi₂Se₃ by over half.", "The gradients are those of the magnetic state, whose order, uneven filling of the orbitals or slight distortion can give a site a gradient or an asymmetry that the structure's symmetry forbids. Where it makes a site's atoms differ, the largest is given. An NQR line leaves out the hyperfine field of that order, which would split it.", "The remaining notes are on the crystal's structure and ground state.", "In our tests on UO₂, CeO₂ and CeF₃, the gap in r²SCAN+U was about 1 to 3 eV too narrow (against the measured gaps in Chen and Kaltsoyannis, J. Phys. Chem. C 126, 11426, 2022; Lukens et al., Chemical Science, 2023; and Itoh et al., Journal of Luminescence, 2009).", "r²SCAN+U can choose the wrong magnetic order, or give one to a crystal that really has none."], "caution": "The crystal's structure or ground state is in some doubt; see the notes after the results.", "values": {"sites": {"Rb": {"Vzz_1e21_V_per_m2": 3.64, "asymmetry": 0.58, "isotope": "87Rb", "quadrupole_coupling_size_MHz": 11.7, "highest_NQR_line_MHz": 6.19}, "Ag": {"Vzz_1e21_V_per_m2": -2.68, "asymmetry": 0.78}, "Ce": {"Vzz_1e21_V_per_m2": null}, "Br1": {"Vzz_1e21_V_per_m2": 9.71, "asymmetry": 0.71, "Vzz_axis": "along c", "isotope": "79Br", "quadrupole_coupling_size_MHz": 72.5, "highest_NQR_line_MHz": 39.2}, "Br2": {"Vzz_1e21_V_per_m2": 11.7, "asymmetry": 0.32, "Vzz_axis": "at 18° to its shortest bond (to Ag)", "isotope": "79Br", "quadrupole_coupling_size_MHz": 87.3, "highest_NQR_line_MHz": 44.4}, "Br3": {"Vzz_1e21_V_per_m2": 12.7, "asymmetry": 0.37, "Vzz_axis": "at 15° to its shortest bond (to Ag)", "isotope": "79Br", "quadrupole_coupling_size_MHz": 94.8, "highest_NQR_line_MHz": 48.4}}}, "structure": {"cell": {"a": 9.41, "b": 12.956, "c": 10.818, "beta": 110.87}, "sites": [["Rb", "4e", 0, 0.3583, 0.25], ["Ag", "4e", 0, 0.6848, 0.25], ["Ce", "4a", 0, 0, 0], ["Br", "4e", 0, 0.0886, 0.25], ["Br", "8f", 0.1216, 0.2009, 0.6063], ["Br", "8f", 0.1877, 0.4337, 0.9489]], "relaxed_in": "r²SCAN+U (U = 1 eV on Ce)", "starting_structure": "a calculated one from the Alexandria database"}, "ground_state": {"method": "r²SCAN+U", "program": "dft", "energy_above_hull_meV_per_atom": 45, "magnetic_order": "ferromagnetic", "kind_of_order_is_decided_in_this_method": false}, "notes_on_the_results": {"notes": ["In 10²¹ V/m², Vzz comes out as +5.23 (asymmetry 0.47) at Ce. That isn't given as a value, since the f shell may be partly filled, and this calculation can't be relied on for which of its orbitals are filled.", "By Löwdin's projections, Br1's p orbital along the axis of Vzz holds 1.73 electrons, and the two across it 1.86 each on average; Br2's p orbital along the axis of Vzz holds 1.78 electrons, and the two across it 1.88 each on average; Br3's p orbital along the axis of Vzz holds 1.77 electrons, and the two across it 1.88 each on average. These counts move charge from anions to cations, so they compare only between sites with like neighbours, and to about 0.03 electron. In our tests an imbalance of under 0.2 electron followed the gradient poorly.", "The remaining notes are on the crystal's structure and ground state.", "The magnetic order is undecided, since the lowest states are too close to rank with confidence.", "The gap depends on the order: in r²SCAN+U and on the same k-points, another state, with opposed spins and no net moment, has a gap that is 0.05 eV wider.", "The electrons with a U may settle in several states, and this is the lowest that a search found in this cell."]}, "run_times": {"this_property": ["r²SCAN+U single point with electric field gradients (16 atoms, 96 k-points, spin-polarised): 90 s on 16 vCPUs (Intel Xeon).", "r²SCAN+U single point (16 atoms, 96 k-points, spin-polarised): 1.8 min on 16 vCPUs (AMD EPYC).", "Together these used 53 vCPU-minutes."]}}